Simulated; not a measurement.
{"formula": "V12Au3Al", "space_group": "Pmmm", "property": "a calculation that gave no result", "of": {"calculation": "magnetocrystalline anisotropy", "settings": {"functional": "r2SCAN", "self-consistent": false}}, "method": {"name": "magnetocrystalline anisotropy, for the crystal as relaxed in r²SCAN", "program": "dft"}, "notes": ["The remaining notes are on the crystal's structure and ground state.", "r²SCAN can give a metal moments that are too large, or that the real one lacks, and can choose the wrong order."], "caution": "The crystal's structure or ground state is in some doubt; see the notes after the results.", "structure": {"cell": {"a": 4.868, "b": 4.86, "c": 9.733}, "sites": [["V", "2i", 0.2495, 0, 0], ["V", "2j", 0.2561, 0, 0.5], ["V", "2r", 0, 0.5, 0.1232], ["V", "2r", 0, 0.5, 0.3743], ["V", "4v", 0.5, 0.2503, 0.2543], ["Au", "1f", 0.5, 0.5, 0], ["Au", "2q", 0, 0, 0.2502], ["Al", "1h", 0.5, 0.5, 0.5]], "relaxed_in": "r²SCAN", "starting_structure": "a calculated one from the Alexandria database"}, "ground_state": {"method": "r²SCAN", "program": "dft", "energy_above_hull_meV_per_atom": 15, "magnetic_order": "antiferromagnetic"}, "notes_on_the_results": {"notes": ["The anisotropy is not settled, since the spins' response to spin–orbit coupling comes out unstable. An unstable response may be the method's fault, or the calculated collinear order may be no minimum.", "The remaining notes are on the crystal's structure and ground state.", "In its magnetic order, a distortion strains the crystal by up to 0.2% and shifts atoms by up to 0.05 Å, which is averaged out in the structure that is given."]}, "run_times": {"this_calculation": ["r²SCAN single point with force-theorem magnetic anisotropy, stopped by an error, 3 runs (16 atoms, 160 k-points, spin-polarised): 8.7 to 16 min each on 16 vCPUs (Intel Xeon), summing to 34 min."]}}